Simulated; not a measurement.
{"material": "amorphous Sn₆₈In₂₁Al₁₁ oxide", "nominal_atomic_percent": {"Al": 3.87, "In": 7.39, "O": 64.79, "Sn": 23.94}, "how_its_cells_were_made": "The learned potential PET-MAD-S 1.6 cooled 6 melts of about 100 atoms (starting temperature 3400 to 3700 K) at 75 to 81 K/ps, with its pressure corrected to DFT's, to 45% of their starting temperature, and then to 300 K in a few ps. VASP, in r²SCAN+rVV10 without spin, then relaxed each glass's atoms and volume at 0 K. Springs kept the hot anions from pairing. So fast a quench leaves more disorder than a real glass has, and the composition may really crystallise or unmix.", "cell": "Number 4 of 6. One cell's values scatter about the glass's.", "atoms_in_the_cell": {"Al": 4, "In": 8, "O": 66, "Sn": 24}, "structure": {"method": "A learned potential's quench, last relaxed in r²SCAN+rVV10 by our DFT code.", "cubic_cell_side_angstrom": 10.834, "positions_angstrom": {"Al": [[3.36, 6.45, 4.84], [4.37, 9.88, 10.6], [9.4, 10.74, 3.71], [1.04, 0.5, 1.76]], "In": [[3.73, 5.03, 10.28], [2.08, 7.6, 0.39], [0.52, 4.9, 5.11], [9.62, 1.92, 0.44], [0.04, 2.88, 7.71], [5.35, 7.03, 1.96], [4.34, 2.88, 4.27], [1.14, 9.94, 6.32]], "O": [[6.85, 8.49, 1.6], [10.07, 10.22, 5.47], [5.2, 9.57, 3.54], [8.44, 6.48, 8.6], [4.17, 2.62, 6.36], [1.32, 3.24, 6.06], [1.8, 9.16, 4.49], [5.69, 2.8, 10.76], [2.0, 2.62, 8.56], [5.77, 7.11, 8.51], [5.32, 0.12, 0.84], [8.4, 4.52, 4.1], [8.01, 5.93, 1.47], [6.68, 7.09, 3.97], [0.55, 7.94, 9.83], [0.35, 5.13, 8.68], [8.81, 9.82, 8.36], [10.66, 10.79, 0.39], [3.06, 3.23, 0.17], [5.46, 5.82, 0.22], [4.7, 1.21, 8.72], [2.4, 5.67, 1.01], [3.52, 9.51, 9.12], [4.94, 0.86, 4.81], [6.17, 9.46, 9.82], [8.36, 3.25, 1.52], [9.35, 1.76, 6.82], [8.74, 8.77, 10.72], [0.68, 10.76, 8.4], [5.22, 9.52, 6.86], [2.18, 8.31, 7.14], [3.84, 7.37, 3.35], [0.32, 4.1, 3.16], [0.78, 2.15, 1.05], [7.36, 10.01, 4.92], [6.84, 0.77, 7.34], [10.47, 7.7, 7.21], [9.68, 2.93, 9.41], [10.0, 6.63, 4.77], [2.77, 0.33, 2.37], [6.4, 3.24, 5.06], [7.98, 0.11, 2.28], [7.53, 4.59, 9.94], [2.27, 5.67, 6.7], [10.79, 0.62, 3.06], [4.48, 7.31, 5.96], [7.13, 5.62, 6.35], [1.44, 8.74, 2.0], [5.71, 4.87, 2.59], [8.29, 1.34, 4.49], [7.91, 0.95, 10.3], [5.54, 2.06, 2.6], [9.54, 8.97, 3.19], [3.02, 2.98, 2.7], [10.52, 4.64, 0.61], [7.64, 8.22, 6.66], [2.99, 0.43, 10.77], [4.31, 4.95, 4.85], [7.1, 3.33, 7.76], [2.94, 6.8, 9.26], [9.62, 4.48, 6.52], [3.93, 8.57, 0.94], [10.36, 6.74, 2.13], [2.8, 0.3, 6.88], [1.7, 6.37, 4.23], [4.52, 4.56, 8.39]], "Sn": [[6.67, 4.27, 0.95], [9.46, 4.8, 2.39], [7.19, 10.24, 0.57], [8.7, 7.81, 1.78], [6.45, 5.18, 8.24], [1.61, 3.89, 1.56], [0.43, 7.86, 3.63], [6.0, 8.52, 5.2], [6.39, 5.16, 4.47], [2.96, 3.84, 7.19], [4.05, 8.09, 7.82], [9.52, 4.91, 9.75], [8.47, 10.75, 6.52], [6.48, 0.56, 3.6], [8.97, 6.61, 6.48], [3.25, 9.3, 2.95], [4.82, 0.69, 6.75], [8.26, 3.07, 5.7], [1.19, 6.85, 8.1], [4.05, 1.77, 1.22], [10.37, 9.65, 9.66], [6.58, 1.93, 9.1], [7.42, 8.33, 8.72], [2.58, 0.69, 8.85]]}}, "density": {"method": "The volume that VASP's r²SCAN+rVV10 gave after the learned potential's quench.", "known_error": "It was 4% from the measured density (root mean square) in 45 oxide glasses and dense films.", "g_per_cm3": 6.44}, "thermal_conductivity": {"method": "Calculated by the harmonic theory of Allen and Feldman, in r²SCAN+rVV10 without spin, by our plane-wave PAW DFT code. That relaxed the cell's atoms again at its volume, to 0.003 eV/Å, and found its force constants by perturbation theory, at 500 eV and Γ. They were interpolated to 4×4×4 wavevectors, with the long-ranged forces of the Born charges. A mode's diffusivity sums its couplings to the others by the heat flux, and we gave that sum's delta function a Gaussian's standard deviation of 1.1 meV, which is four spacings of the lower half of the modes. The modes have Bose–Einstein statistics, and the structure is frozen at every temperature. Anharmonicity, the long free paths of sound waves, any electrons' heat and a film's interfaces are left out.", "known_error": "It usually reads low, and it failed its check on films. For about 55 bulk oxide glasses at room temperature, it gave a median 0.8 of the measured value, and 0.65 to 1.1 for eight in ten. About a quarter of those were measured as diffusivities, which we multiplied by our own heat capacities. For 19 oxide and nitride films the median was 0.8 too, but that range was 0.5 to 1.6, and it predicted the changes between one laboratory's films no better than assuming none. In–Zn and In–Ga–Zn oxides read 0.45 to 0.75, and no oxide of Hf or Zr could be checked. Other temperatures are nearly unchecked, and the cold values can be much lower still, as Si₃N₄'s was at 100 K.", "at_300_k_w_per_m_k": 0.838, "along_x_y_and_z_at_300_k_w_per_m_k": [0.875, 0.778, 0.86], "by_temperature_w_per_m_k": {"100 K": 0.443, "150 K": 0.596, "200 K": 0.706, "250 K": 0.783, "300 K": 0.838, "400 K": 0.905, "500 K": 0.942, "600 K": 0.965}}, "dielectric_response": {"method": "Perturbation theory in r²SCAN+rVV10 by our DFT code, on a shifted 2×2×2 mesh, with the ions' part from the harmonic modes at Γ. One soft mode can dominate that part in a cell.", "known_error": "These weren't themselves checked against measurements. In 356 oxide cells both constants were a median 2% above those of a method in VASP, whose static constant erred by about 25% against measured oxides. That one was 1.6 to 1.8 times too high for five of nine films with much La or Zr, and only 0.4 to 0.6 of the four highest measured constants, those of Nb₂O₅, SrTa₂O₆, LaLuO₃ and a bismuth borate.", "electronic_dielectric_constant": 4.27, "static_dielectric_constant": 15.8, "mean_born_charges_e": {"Al": 3.07, "In": 3.35, "O": -2.08, "Sn": 4.1}}, "run_times": ["r²SCAN+rVV10 relaxation, perturbation theory with a field and Allen–Feldman sums in our DFT code (102 atoms): 668 s on 16 vCPUs (AMD EPYC)."]}